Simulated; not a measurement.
{"formula": "La3B4", "space_group": "Immm", "property": "electric field gradients and quadrupole couplings", "method": {"name": "r²SCAN", "program": "dft", "known_error": "In our tests on 74 crystals, none a known magnet or with a U, 83 quadrupole couplings lay typically 10% from the measured ones, but small ones can be far off, and in four salts with nearly degenerate d orbitals Fe's Mössbauer splittings were mostly 1.6 to 3 times too large."}, "notes": ["The gradients are for atoms at rest. Vzz is the tensor's principal value of largest size. A coupling is the size of eQVzz/h, for the isotope's tabulated quadrupole moment Q (Stone, IAEA, INDC(NDS)-0833, 2021). A site's number counts its element's sites in the structure's order.", "The gradients are those of the magnetic state, whose order, uneven filling of the orbitals or slight distortion can give a site a gradient or an asymmetry that the structure's symmetry forbids. Where it makes a site's atoms differ, the largest is given. An NQR line leaves out the hyperfine field of that order, which would split it."], "caution": "Some of these results are doubtful; see the notes after them.", "values": {"sites": {"La1": {"Vzz_1e21_V_per_m2": 32.2, "asymmetry": 0.07, "isotope": "139La", "quadrupole_coupling_size_MHz": 160, "highest_NQR_line_MHz": 34.3}, "La2": {"Vzz_1e21_V_per_m2": 28.3, "asymmetry": 0.23, "isotope": "139La", "quadrupole_coupling_size_MHz": 141, "highest_NQR_line_MHz": 30.1}, "B1": {"Vzz_1e21_V_per_m2": -1.94, "asymmetry": 0.31, "Vzz_axis": "along a", "isotope": "11B", "quadrupole_coupling_size_MHz": 1.9, "highest_NQR_line_MHz": 0.967}, "B2": {"Vzz_1e21_V_per_m2": -1.77, "asymmetry": 0.04, "Vzz_axis": "along a", "isotope": "11B", "quadrupole_coupling_size_MHz": 1.74, "highest_NQR_line_MHz": 0.87}}}, "structure": {"cell": {"a": 3.179, "b": 3.896, "c": 22.251}, "sites": [["La", "2a", 0, 0, 0], ["La", "4j", 0.5, 0, 0.1659], ["B", "4i", 0, 0, 0.4224], ["B", "4j", 0.5, 0, 0.4042]], "relaxed_in": "r²SCAN", "starting_structure": "a guess, made by putting other elements into a known structure and scaling its cell"}, "ground_state": {"method": "r²SCAN", "program": "dft", "energy_above_hull_meV_per_atom": 58, "magnetic_order": "ferrimagnetic"}, "notes_on_the_results": {"notes": ["By Löwdin's projections, B1's p orbital along the axis of Vzz holds 0.97 electrons, and the two across it 0.77 each on average; B2's p orbital along the axis of Vzz holds 0.96 electrons, and the two across it 0.79 each on average. These counts move charge from anions to cations, so they compare only between sites with like neighbours, and to about 0.03 electron. In our tests an imbalance of under 0.2 electron followed the gradient poorly.", "At La1 and La2, a coarser mesh of k-points may change the gradient by up to a quarter, or by 0.04 × 10²¹ V/m² where it is small.", "The remaining notes are on the crystal's structure and ground state.", "The crystal's relaxation moved far from the starting structure.", "DFT often gives a metal weak moments that the real one lacks, so this one's may not be real."]}, "run_times": {"this_property": ["r²SCAN single point with electric field gradients, 2 runs (7 atoms, spin-polarised): 67 s (1,280 k-points) and 1.7 min (3,136 k-points) on 16 vCPUs (AMD EPYC).", "r²SCAN single point (7 atoms, 800 k-points, spin-polarised): 57 s on 16 vCPUs (AMD EPYC).", "Together these used 61 vCPU-minutes."]}}